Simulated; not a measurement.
{"formula": "BaSr4O5", "space_group": "C2/m", "property": "shifts of the vibrations at Γ with pressure", "method": {"name": "harmonic modes at Γ, from force constants by perturbation theory in r²SCAN, in cells with 2% less and more volume, with the shape and atoms relaxed", "program": "The DFT code, with our own scripts for the modes and their slopes", "known_error": "In our tests on 14 insulators without moments, half of 62 measured slopes, all under 10 cm⁻¹ per GPa, were met within 0.4, and nine in ten within 1.1."}, "notes": ["A Grüneisen parameter is −d ln ν/d ln V, and a slope is that times the frequency over the bulk modulus, both at zero pressure and 0 K.", "In our tests, two codes' Grüneisen parameters differed by up to 0.15 for lines above 170 cm⁻¹, and mostly by up to 0.4 for those from 90 to 150, and none under 90 was compared. For a line near 90 cm⁻¹ that pressure softens fast, they were −5.9 and −4.4.", "Polar modes are taken at their transverse frequencies.", "The cell's angles change too, so the axes' changes needn't add up to the volume's.", "The remaining notes are on the crystal's structure and ground state.", "The gap in r²SCAN is typically 20 to 30% too narrow, by our tests."], "structure": {"cell": {"a": 12.295, "b": 3.698, "c": 9.095, "beta": 119.55}, "sites": [["Ba", "2a", 0, 0, 0], ["Sr", "4i", 0.1982, 0, 0.7963], ["Sr", "4i", 0.399, 0, 0.5952], ["O", "2c", 0, 0, 0.5], ["O", "4i", 0.2038, 0, 0.309], ["O", "4i", 0.3943, 0, 0.108]], "relaxed_in": "r²SCAN", "starting_structure": "a calculated one from the Alexandria database"}, "values": {"highest_mode_slope_cm-1_per_GPa": 4.9, "highest_mode_gruneisen_parameter": 1.06, "least_gruneisen_parameter_of_modes_from_50_cm-1": 0.9, "modes": [{"frequency_cm-1": 78, "symmetry": "Au", "allowed_in": "infrared", "gruneisen_parameter": 0.9, "slope_cm-1_per_GPa": 0.8, "kinetic_energy_and_motion": "Ba 73%, Sr 23%"}, {"frequency_cm-1": 97, "symmetry": "Bu", "allowed_in": "infrared", "gruneisen_parameter": 1.7, "slope_cm-1_per_GPa": 1.9, "kinetic_energy_and_motion": "Sr 50%, Ba 48%"}, {"frequency_cm-1": 105, "symmetry": "Bg", "allowed_in": "Raman", "gruneisen_parameter": 1.7, "slope_cm-1_per_GPa": 2.0, "kinetic_energy_and_motion": "Sr 99%"}, {"frequency_cm-1": 106, "symmetry": "Au", "allowed_in": "infrared", "gruneisen_parameter": 1.8, "slope_cm-1_per_GPa": 2.1, "kinetic_energy_and_motion": "Sr 96%"}, {"frequency_cm-1": 108, "symmetry": "Bg", "allowed_in": "Raman", "gruneisen_parameter": 1.4, "slope_cm-1_per_GPa": 1.8, "kinetic_energy_and_motion": "Sr 98%"}, {"frequency_cm-1": 116, "symmetry": "Ag", "allowed_in": "Raman", "gruneisen_parameter": 2.0, "slope_cm-1_per_GPa": 2.6, "kinetic_energy_and_motion": "Sr 98%"}, {"frequency_cm-1": 117, "symmetry": "Bu", "allowed_in": "infrared", "gruneisen_parameter": 1.4, "slope_cm-1_per_GPa": 1.9, "kinetic_energy_and_motion": "Ba 54%, Sr 45%"}, {"frequency_cm-1": 132, "symmetry": "Ag", "allowed_in": "Raman", "gruneisen_parameter": 1.9, "slope_cm-1_per_GPa": 2.9, "kinetic_energy_and_motion": "Sr 99%"}, {"frequency_cm-1": 167, "symmetry": "Bu", "allowed_in": "infrared", "gruneisen_parameter": 2.4, "slope_cm-1_per_GPa": 4.4, "kinetic_energy_and_motion": "O 59%, Sr 29%; stretches Sr–O"}, {"frequency_cm-1": 168, "symmetry": "Bu", "allowed_in": "infrared", "gruneisen_parameter": 2.3, "slope_cm-1_per_GPa": 4.5, "kinetic_energy_and_motion": "Sr 50%, O 35%"}, {"frequency_cm-1": 176, "symmetry": "Ag", "allowed_in": "Raman", "gruneisen_parameter": 1.52, "slope_cm-1_per_GPa": 3.0, "kinetic_energy_and_motion": "Sr 91%"}, {"frequency_cm-1": 182, "symmetry": "Bu", "allowed_in": "infrared", "gruneisen_parameter": 1.97, "slope_cm-1_per_GPa": 4.1, "kinetic_energy_and_motion": "Sr 53%, O 30%, Ba 17%"}, {"frequency_cm-1": 183, "symmetry": "Au", "allowed_in": "infrared", "gruneisen_parameter": 3.35, "slope_cm-1_per_GPa": 6.9, "kinetic_energy_and_motion": "O 84%, Sr 16%; stretches Sr–O"}, {"frequency_cm-1": 197, "symmetry": "Bu", "allowed_in": "infrared", "gruneisen_parameter": 2.54, "slope_cm-1_per_GPa": 5.7, "kinetic_energy_and_motion": "O 56%, Sr 39%; stretches Sr–O"}, {"frequency_cm-1": 201, "symmetry": "Ag", "allowed_in": "Raman", "gruneisen_parameter": 1.4, "slope_cm-1_per_GPa": 3.2, "kinetic_energy_and_motion": "Sr 95%"}, {"frequency_cm-1": 215, "symmetry": "Bg", "allowed_in": "Raman", "gruneisen_parameter": 2.55, "slope_cm-1_per_GPa": 6.2, "kinetic_energy_and_motion": "O 98%; stretches Sr–O"}, {"frequency_cm-1": 246, "symmetry": "Ag", "allowed_in": "Raman", "gruneisen_parameter": 1.72, "slope_cm-1_per_GPa": 4.8, "kinetic_energy_and_motion": "O 94%; stretches Sr–O"}, {"frequency_cm-1": 247, "symmetry": "Au", "allowed_in": "infrared", "gruneisen_parameter": 1.97, "slope_cm-1_per_GPa": 5.5, "kinetic_energy_and_motion": "O 96%; stretches Sr–O and Ba–O"}, {"frequency_cm-1": 250, "symmetry": "Au", "allowed_in": "infrared", "gruneisen_parameter": 2.14, "slope_cm-1_per_GPa": 6.1, "kinetic_energy_and_motion": "O 99%; stretches Sr–O"}, {"frequency_cm-1": 252, "symmetry": "Bu", "allowed_in": "infrared", "gruneisen_parameter": 1.85, "slope_cm-1_per_GPa": 5.3, "kinetic_energy_and_motion": "O 96%; stretches Sr–O"}, {"frequency_cm-1": 268, "symmetry": "Ag", "allowed_in": "Raman", "gruneisen_parameter": 1.65, "slope_cm-1_per_GPa": 5.0, "kinetic_energy_and_motion": "O 95%; stretches Sr–O"}, {"frequency_cm-1": 270, "symmetry": "Bu", "allowed_in": "infrared", "gruneisen_parameter": 1.58, "slope_cm-1_per_GPa": 4.8, "kinetic_energy_and_motion": "O 99%; stretches Sr–O"}, {"frequency_cm-1": 279, "symmetry": "Bg", "allowed_in": "Raman", "gruneisen_parameter": 1.74, "slope_cm-1_per_GPa": 5.5, "kinetic_energy_and_motion": "O 99%"}, {"frequency_cm-1": 379, "symmetry": "Bu", "allowed_in": "infrared", "gruneisen_parameter": 1.09, "slope_cm-1_per_GPa": 4.7, "kinetic_energy_and_motion": "O 97%; stretches Sr–O"}, {"frequency_cm-1": 382, "symmetry": "Ag", "allowed_in": "Raman", "gruneisen_parameter": 1.11, "slope_cm-1_per_GPa": 4.8, "kinetic_energy_and_motion": "O 98%; stretches Sr–O"}, {"frequency_cm-1": 390, "symmetry": "Bu", "allowed_in": "infrared", "gruneisen_parameter": 1.05, "slope_cm-1_per_GPa": 4.7, "kinetic_energy_and_motion": "O 97%; stretches Sr–O"}, {"frequency_cm-1": 411, "symmetry": "Ag", "allowed_in": "Raman", "gruneisen_parameter": 1.06, "slope_cm-1_per_GPa": 4.9, "kinetic_energy_and_motion": "O 97%; stretches Ba–O and Sr–O"}], "bulk_modulus_GPa": 88, "percent_change_of_axes_for_1_percent_of_volume": {"a": 0.32, "b": 0.34, "c": 0.33}}, "ground_state": {"method": "r²SCAN", "program": "dft", "energy_above_hull_meV_per_atom": 17, "magnetic_order": "none"}, "notes_on_the_results": {"notes": ["A separate calculation of its harmonic spectrum, by frozen waves, found no imaginary mode at its own wavevectors."]}, "run_times": {"this_property": ["r²SCAN relaxation in a fixed cell, 7 runs (10 atoms, 216 k-points): from 6 s (2 steps) to 10 s (3 steps) on 16 vCPUs (AMD EPYC), summing to 58 s.", "r²SCAN DFPT Γ-point phonons with their ground state, 3 runs (10 atoms, 54 k-points): 13 to 16 s each on 16 vCPUs (AMD EPYC), summing to 45 s.", "Together these used 27 vCPU-minutes."]}}